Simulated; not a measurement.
{"material": "amorphous TiO₂", "defect": "H in place of O", "method": "These results are calculated by density functional theory, in the hybrid HSE06 unless a key names another functional. The film is modelled by 6 periodic cells, with no surface, which were chosen from 8 for a low energy and a wide gap. First the learned potential PET-MAD-S 1.6 quenched them from the melt at about 50 K/ps, with springs to keep hot anions from pairing. r²SCAN then aged each by keeping whichever of over 100 local disturbances lowered it, and r²SCAN+rVV10 relaxed it to zero stress. Plain r²SCAN then relaxed its atoms once more. Each site is a random O atom of a cell. The film only relaxes about the defect, and isn't melted or annealed with it, so an impurity that was there during growth may be bonded otherwise. Our plane-wave PAW DFT code relaxed each charge at fixed volume and spin, first in r²SCAN (500 eV) from distorted starts and from the neighbouring charges' structures, and then in HSE06 (450 eV) from the best of those, at Γ. Spin–orbit coupling and zero-point motion are left out. Charged cells have Kumagai and Oba's correction, and vertical levels that of Gake et al., both in our own code, with the film's dielectric constants from perturbation theory in r²SCAN, at Γ in one to three of its cells.", "known_error": "In our tests, mostly on vacancies, H and main-group guests in oxides and nitrides, a site's thermodynamic level in HSE06 moved by 0.05 eV in VASP at the same structures (root mean square), by 0.2 in a cell four times as large, and by 0.2 with 60% more starts, which moved a mean of six sites by 0.1. Most hardly moved, and a few by 1 eV or more. Those starts moved HSE06's vertical levels by 0.4 eV, and formation energies in both HSE06 and r²SCAN by 0.2, apart from two sites in Si₃N₄. Where we compared them, HSE06's gaps of such cells lay from about 1.5 eV under measured ones (SiO₂ and AlN) to about 1 over (Nb₂O₅), so whether a level near an edge is in a real film's gap isn't settled.", "check_against_measurements": "In HSE06, eleven vertical levels in amorphous oxides were 0.9 eV from measured absorption, photoemission and detrapping energies (root mean square), which misses our bar of 0.6, though an absorption also has the attraction that these leave out. The error in a change was 1.2 eV, against 2.1 for predicting none. HSE06's thermodynamic levels in two silicate glasses failed against redox potentials in melts: under 80% of pairs were in order, and changes were worse than predicting none. A melt compensates each charge and these cells don't, and the errors follow the defect's charge, by about 1 eV for each unit.", "definitions": "A level is the Fermi level at which two relaxed charges are equal in energy, whatever barrier lies between them. A vertical level keeps the atoms of its first charge, and has no attraction between electron and hole. Each method's edges are its own highest filled and lowest empty levels of the same cell with nothing added. They can be tail states, and they and the film's own traps can lie on the miscoordinated atoms that a fast quench leaves. U is the level at which a charge gains an electron less that at which it loses one. It is given only at sites where every carrier is on or beside the defect, so its mean needn't be the difference of the mean levels. A carrier counts as spread if under about half of it lies in a sphere of 15 atoms' volume. So small a cell can't hold a shallow, hydrogen-like state. A state with no unpaired electron is spin-restricted. Each method has its own state of each charge, which is the lowest that it found, except that one with a spread carrier has to be 0.7 eV lower to count, and one with a carrier trapped elsewhere 0.5 eV. Charges that weren't tried can be lower, as the film itself can trap further carriers. A bond is any contact within 0.45 Å of the covalent radii's sum that no third atom bridges at over 80°. Formation energies have the Fermi level at the method's own valence edge, and exchange atoms with H₂ molecules and O₂ molecules. They leave out what the glass itself gained, where undoing the defect shows a gain. An atom's spin or share is that in its Voronoi cell.", "charges_tried": ["+1", "0", "−1"], "site": "2 of 6", "place_angstrom": [0.13, 0.1, 8.54], "bonds_of_the_O_that_was_there_in_r2scan": "Ti at 1.70, Ti at 2.07 Å", "the_host_cells_atoms_by_number_of_bonds_in_r2scan": {"O": {"2": 16, "3": 46, "4": 10}, "Ti": {"5": 8, "6": 26, "7": 2}}, "structure_before_relaxing_made_from_the_r2scan_host": {"lattice_angstrom": [[10.793, -0.065, -0.27], [-0.067, 10.968, -0.284], [-0.276, -0.288, 10.715]], "positions_angstrom": {"O1": [7.68, 6.9, 1.8], "O2": [7.91, 8.21, 5.47], "O3": [10.62, 1.47, -0.19], "O4": [2.48, 8.18, 9.56], "O5": [7.06, 0.1, 5.81], "O6": [9.34, 9.24, 10.44], "O7": [0.48, 2.34, 2.52], "O8": [8.64, 2.74, 4.87], "O9": [9.69, 10.28, 5.7], "O10": [10.11, 0.92, 4.14], "O11": [2.57, 9.88, 7.36], "O12": [8.84, 8.46, 7.78], "O13": [8.07, 4.98, 10.7], "O14": [4.33, 8.24, 6.93], "O15": [4.32, 9.82, 9.29], "O16": [4.97, 2.05, 4.67], "O17": [9.86, 8.01, 3.84], "O18": [8.25, 10.81, 8.24], "O19": [2.88, 0.3, 4.16], "O20": [3.62, 3.24, 7.32], "O21": [2.43, 6.11, 8.13], "O22": [8.29, 9.58, 2.93], "O23": [10.29, 6.23, 5.7], "O24": [3.7, 8.66, 4.06], "O25": [3.19, 6.56, 1.28], "O26": [7.42, 1.4, 3.32], "O27": [0.3, 3.58, 5.52], "O28": [8.16, 3.48, 1.76], "O29": [2.38, 2.29, 10.95], "O30": [8.43, 4.74, 6.47], "O31": [6.6, 2.62, 6.76], "O32": [1.12, 6.57, 0.01], "O33": [5.7, 4.17, 8.3], "O34": [7.05, 7.51, 9.61], "O35": [1.03, 5.68, 3.93], "O36": [1.36, 1.11, 6.26], "O37": [6.39, 9.19, 7.71], "O38": [5.96, 7.65, 3.84], "O39": [5.81, 10.2, 2.46], "O40": [5.01, 2.38, 9.98], "O41": [9.69, 2.17, 7.36], "O42": [9.18, 0.67, 1.75], "O43": [7.97, 2.4, 9.58], "O44": [7.0, 10.34, -0.1], "O45": [4.77, 6.48, 9.31], "O46": [5.75, 0.61, 8.55], "O47": [2.72, 3.16, 4.46], "O48": [0.59, 8.34, 7.14], "O49": [8.39, 5.83, 3.86], "O50": [1.73, 4.38, 1.92], "O51": [5.93, 4.85, 0.42], "O52": [4.22, 0.58, 0.74], "O53": [0.42, 10.17, 2.49], "O54": [2.4, 7.18, 5.72], "O55": [1.58, -0.3, 0.36], "O56": [4.55, 3.57, 2.22], "O57": [5.46, 7.79, 1.02], "O58": [10.3, 5.99, 1.4], "O59": [1.02, 9.45, 4.84], "O60": [9.71, 6.04, 8.53], "O61": [3.93, 5.65, 4.1], "O62": [3.25, 9.34, 1.69], "O63": [4.84, 5.87, 6.65], "O64": [3.21, 4.57, 9.9], "O65": [4.19, 0.79, 6.79], "O66": [9.92, 4.03, 3.16], "O67": [1.45, 7.81, 3.03], "O68": [10.62, 3.69, 10.07], "O69": [6.11, 4.32, 4.86], "O70": [7.11, 6.44, 7.26], "O71": [6.73, 1.64, 0.95], "Ti72": [6.8, 1.71, 5.08], "Ti73": [9.37, 1.26, 8.88], "Ti74": [3.12, 1.49, 5.43], "Ti75": [2.88, 6.72, -0.52], "Ti76": [1.0, 2.9, 0.78], "Ti77": [0.69, 7.38, 4.84], "Ti78": [9.46, 4.66, 4.98], "Ti79": [4.55, 10.14, 7.52], "Ti80": [5.34, 11.38, 10.14], "Ti81": [0.75, 10.3, 6.89], "Ti82": [3.88, 4.9, 8.06], "Ti83": [4.17, 7.09, 5.09], "Ti84": [10.0, 9.93, 3.7], "Ti85": [7.85, 7.73, 3.62], "Ti86": [5.73, 7.37, 8.01], "Ti87": [4.15, 3.65, 0.41], "Ti88": [9.19, 2.19, 3.0], "Ti89": [4.51, 3.84, 3.96], "Ti90": [1.5, 6.31, 1.97], "Ti91": [8.02, 9.75, 6.44], "Ti92": [6.54, 4.63, 6.6], "Ti93": [3.15, 10.07, -0.01], "Ti94": [9.02, 6.75, 7.08], "Ti95": [10.62, 10.78, 0.53], "Ti96": [1.13, 3.84, 3.64], "Ti97": [7.22, 3.37, 0.14], "Ti98": [9.9, 5.3, 10.18], "Ti99": [4.94, 8.68, 2.54], "Ti100": [7.38, 0.04, 2.01], "Ti101": [5.18, 2.3, 7.91], "Ti102": [2.29, 7.95, 7.55], "Ti103": [6.54, 6.63, 0.21], "Ti104": [10.45, 1.89, 5.76], "Ti105": [2.18, 9.62, 3.31], "Ti106": [7.88, 9.18, 9.34], "Ti107": [8.73, 5.3, 2.02], "H108": [0.13, 0.1, 8.54]}}, "gap_in_hse06_ev": 4.27, "gap_in_r2scan_ev": 3.01, "levels": [{"charges": "+1/0", "above_valence_edge_in_hse06_ev": 3.95, "below_conduction_edge_in_hse06_ev": 0.33, "above_valence_edge_in_r2scan_ev": 2.83, "notes_on_hse06": ["Here the spin changes on the atoms beside the H, and hardly on the H itself."]}, {"charges": "0/−1", "above_valence_edge_in_hse06_ev": 3.29, "below_conduction_edge_in_hse06_ev": 0.98, "above_valence_edge_in_r2scan_ev": 2.99, "notes_on_hse06": ["Here a carrier lies mainly on the film's atoms beyond the defect's first neighbours at charge −1, in a trap that the film has anyway or that the defect made."]}, {"charges": "+1/−1", "above_valence_edge_in_hse06_ev": 3.62, "below_conduction_edge_in_hse06_ev": 0.65, "above_valence_edge_in_r2scan_ev": 2.91, "notes_on_hse06": ["Here a carrier lies mainly on the film's atoms beyond the defect's first neighbours at charge −1, in a trap that the film has anyway or that the defect made."]}], "vertical_levels": [{"from_charge": "0", "to_charge": "+1", "above_valence_edge_in_hse06_ev": 2.86, "below_conduction_edge_in_hse06_ev": 1.41}], "states_in_hse06": [{"charge": "+1", "unpaired_electrons": 0, "lowest_of_the_charges_tried_at_fermi_levels": "below 3.62 eV", "formation_energy_in_hse06_ev": -0.14, "formation_energy_in_r2scan_ev": 0.85, "correction_included_in_hse06_ev": -0.03, "bonds_of_the_added_H": "Ti at 1.71 Å", "unpaired_electrons_tried_in_either_method": [0], "starts": {"HSE06": 1, "r²SCAN": 7}, "largest_force_ev_per_angstrom": 0.028, "relaxed_positions_of_atoms_that_moved_over_0.15_angstrom": {"O41": [9.79, 2.07, 7.4], "O43": [7.85, 2.49, 9.55], "O48": [0.65, 8.41, 7.26], "Ti73": [9.19, 1.43, 8.96], "Ti81": [0.91, 10.2, 6.73], "H108": [0.28, -0.02, 8.37]}}, {"charge": "0", "unpaired_electrons": 1, "carriers": "on or beside the defect", "formation_energy_in_hse06_ev": 3.81, "formation_energy_in_r2scan_ev": 3.69, "bonds_of_the_added_H": "Ti at 1.85, Ti at 2.14 Å", "atoms_with_most_spin": [{"atom": "Ti81", "spin": 0.77, "from_the_added_atom_angstrom": 1.9, "bonds": "H at 1.85, O at 1.92, O at 2.06, O at 2.06, O at 2.09, O at 2.09 Å"}], "other_minima": [{"uncorrected_energy_over_this_in_hse06_ev": -0.42, "unpaired_electrons": 1, "carriers": "some trapped elsewhere in the film"}], "unpaired_electrons_tried_in_either_method": [1], "starts": {"HSE06": 2, "r²SCAN": 8}, "largest_force_ev_per_angstrom": 0.026, "relaxed_positions_of_atoms_that_moved_over_0.15_angstrom": {"Ti81": [0.84, 10.28, 6.71]}}, {"charge": "−1", "unpaired_electrons": 2, "carriers": "some trapped elsewhere in the film", "lowest_of_the_charges_tried_at_fermi_levels": "above 3.62 eV", "formation_energy_in_hse06_ev": 7.1, "formation_energy_in_r2scan_ev": 6.67, "correction_included_in_hse06_ev": 0.11, "bonds_of_the_added_H": "Ti at 1.70 Å", "atoms_with_most_spin": [{"atom": "Ti85", "spin": 0.82, "from_the_added_atom_angstrom": 6.1, "bonds": "O at 1.96, O at 2.04, O at 2.05, O at 2.05, O at 2.08, O at 2.13 Å"}, {"atom": "Ti96", "spin": 0.8, "from_the_added_atom_angstrom": 6.1, "bonds": "O at 1.96, O at 1.98, O at 2.00, O at 2.03, O at 2.08, O at 2.14 Å"}], "other_minima": [{"uncorrected_energy_over_this_in_hse06_ev": 0.33, "unpaired_electrons": 0}], "unpaired_electrons_tried_in_either_method": [0, 2], "starts": {"HSE06": 2, "r²SCAN": 10}, "largest_force_ev_per_angstrom": 0.022, "relaxed_positions_of_atoms_that_moved_over_0.15_angstrom": {"O3": [10.63, 1.42, -0.37], "O7": [0.42, 2.23, 2.35], "O38": [5.82, 7.59, 3.96], "O41": [9.79, 2.06, 7.39], "O43": [7.8, 2.48, 9.55], "O48": [0.67, 8.43, 7.25], "O68": [10.46, 3.65, 10.02], "Ti73": [9.17, 1.46, 8.95], "Ti77": [0.71, 7.28, 4.73], "Ti81": [0.93, 10.21, 6.7], "H108": [0.31, -0.03, 8.36]}}]}